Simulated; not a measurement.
{"material": "amorphous Al₆₀La₃₃Mg₇ oxynitride with 21% N", "nominal_atomic_percent": {"Al": 25.8, "La": 14.19, "Mg": 3.01, "N": 11.97, "O": 45.03}, "how_its_cells_were_made": "The learned potential PET-MAD-S 1.6 cooled 6 melts of about 100 atoms (starting temperature 3500 to 4000 K) at 77 to 88 K/ps, with its pressure corrected to DFT's, to 45% of their starting temperature, and then to 300 K in a few ps. VASP, in r²SCAN+rVV10 without spin, then relaxed each glass's atoms and volume at 0 K. Springs kept the hot anions from pairing. So fast a quench leaves more disorder than a real glass has, and the composition may really crystallise or unmix.", "cells": 6, "density": {"method": "The volume that VASP's r²SCAN+rVV10 gave after the learned potential's quench.", "known_error": "It was 4% from the measured density (root mean square) in 45 oxide glasses and dense films.", "g_per_cm3": 4.48}, "thermal_conductivity": {"method": "Calculated by the harmonic theory of Allen and Feldman, in r²SCAN+rVV10 without spin, by our plane-wave PAW DFT code. That relaxed each cell's atoms again at its volume, to 0.003 eV/Å, and found its force constants by perturbation theory, at 500 eV and Γ. They were interpolated to 4×4×4 wavevectors, with the long-ranged forces of the Born charges. A mode's diffusivity sums its couplings to the others by the heat flux, and we gave that sum's delta function a Gaussian's standard deviation of 1.2 meV, which is four spacings of the lower half of the modes. The modes have Bose–Einstein statistics, and the structure is frozen at every temperature. Anharmonicity, the long free paths of sound waves, any electrons' heat and a film's interfaces are left out.", "known_error": "It usually reads low, and it failed its check on films. For about 55 bulk oxide glasses at room temperature, it gave a median 0.8 of the measured value, and 0.65 to 1.1 for eight in ten. About a quarter of those were measured as diffusivities, which we multiplied by our own heat capacities. For 19 oxide and nitride films the median was 0.8 too, but that range was 0.5 to 1.6, and it predicted the changes between one laboratory's films no better than assuming none. In–Zn and In–Ga–Zn oxides read 0.45 to 0.75, and no oxide of Hf or Zr could be checked. Other temperatures are nearly unchecked, and the cold values can be much lower still, as Si₃N₄'s was at 100 K.", "numerical_tests": "In tests on three to fourteen oxide cells each, other k-points, a higher cutoff or HSE06 moved the value at 300 K by under 2%. Twice the atoms moved Al₂O₃'s by 2%, and SiO₂'s by −1 ± 8%. VASP's force constants, with our own sum, agreed within 3% in two cells.", "cautions": ["Some of these results are doubtful; see the notes after them."], "at_300_k_w_per_m_k": 0.881, "its_standard_error_over_the_cells": 0.02, "by_cell_at_300_k_w_per_m_k": {"1": 0.856, "2": 0.828, "3": 0.9, "4": 0.835, "5": 0.91, "6": 0.956}, "thermal_diffusivity_at_300_k_mm2_per_s": 0.4, "by_temperature_w_per_m_k": {"100 K": 0.388, "150 K": 0.572, "200 K": 0.71, "250 K": 0.809, "300 K": 0.881, "400 K": 0.971, "500 K": 1.02, "600 K": 1.05}, "notes_on_the_results": {"cautions": ["In cell 1, some interpolated modes away from Γ are imaginary, and are left out.", "In cell 1, halving or doubling the Gaussian changes the value at 100 K by 11%."]}}, "minimum_thermal_conductivity": {"method": "Cahill and Pohl's formula, for comparison, with the speeds of sound from Voigt's averages of VASP's r²SCAN+rVV10 elastic constants. For those a learned potential proposed how the ions follow a strain.", "known_error": "For about 75 oxides and nitrides, the value at 300 K was a median 1.0 times the measured one, and 0.7 to 1.6 for eight in ten. Such cells' Young's moduli average about a fifth under the measured ones, so the speeds are probably a tenth low.", "longitudinal_and_transverse_speeds_km_per_s": [5.94, 3.11], "at_300_k_w_per_m_k": 1.0, "at_high_temperature_w_per_m_k": 1.2}, "thermodynamics": {"method": "Our harmonic sums over the same r²SCAN+rVV10 modes of our DFT code, at constant volume.", "known_error": "They weren't checked against measurements. They leave out anharmonicity, expansion, the glass transition and the configurational entropy.", "heat_capacity_j_per_g_k": {"100 K": 0.189, "150 K": 0.291, "200 K": 0.375, "250 K": 0.441, "300 K": 0.491, "400 K": 0.558, "500 K": 0.597, "600 K": 0.622}, "vibrational_entropy_at_300_k_j_per_k_and_mole_of_atoms": 18.0, "zero_point_energy_mev_per_atom": 76.4}, "vibrations": {"method": "Our sums over the same harmonic r²SCAN+rVV10 modes and Allen–Feldman diffusivities of our DFT code, with the cells pooled. A participation ratio is 1 where all atoms share a mode's energy equally.", "known_error": "They weren't checked against measurements. In four cells of various glasses, VASP's wavenumbers agreed within about 5 cm⁻¹ (root mean square). So small a cell describes the lowest band poorly, and overstates a localised mode's participation ratio.", "columns": ["per cent of the modes", "their mean diffusivity in mm²/s", "per cent of the conductivity at 300 K", "their mean participation ratio at Γ", "per cent of the infrared intensity at Γ, by the Born charges of every cell"], "by_wavenumber_per_cm": {"0 to 100": [8.3, 0.566, 16.3, 0.14, 1.6], "100 to 200": [14.8, 0.405, 20.1, 0.32, 6.9], "200 to 300": [15.5, 0.428, 20.6, 0.45, 9.7], "300 to 400": [15.0, 0.442, 18.5, 0.44, 12.5], "400 to 500": [12.0, 0.397, 11.5, 0.4, 13.0], "500 to 600": [9.7, 0.303, 6.0, 0.34, 12.8], "600 to 700": [8.9, 0.222, 3.3, 0.24, 16.0], "700 to 800": [8.3, 0.211, 2.3, 0.19, 15.6], "800 to 900": [5.8, 0.201, 1.2, 0.12, 9.5], "900 to 1000": [1.5, 0.079, 0.1, 0.04, 2.1], "1000 to 1100": [0.1, 0.011, 0.0, 0.02, 0.2]}}, "dielectric_response": {"method": "Perturbation theory in r²SCAN+rVV10 by our DFT code, on a shifted 2×2×2 mesh, with the ions' part from the harmonic modes at Γ. One soft mode can dominate that part in a cell, so these are medians over every cell.", "known_error": "These weren't themselves checked against measurements. In 356 oxide cells both constants were a median 2% above those of a method in VASP, whose static constant erred by about 25% against measured oxides. That one was 1.6 to 1.8 times too high for five of nine films with much La or Zr, and only 0.4 to 0.6 of the four highest measured constants, those of Nb₂O₅, SrTa₂O₆, LaLuO₃ and a bismuth borate.", "electronic_dielectric_constant": 3.75, "static_dielectric_constant": 15.6, "mean_born_charges_e": {"Al": 2.58, "La": 3.97, "Mg": 2.02, "N": -2.51, "O": -2.2}}, "run_times": ["r²SCAN+rVV10 relaxation, perturbation theory with a field and Allen–Feldman sums in our DFT code, 6 runs (100 atoms): 367 to 531 s each on 16 vCPUs (AMD EPYC)."]}